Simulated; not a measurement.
{"formula": "Lu4Hf3O12", "space_group": "P-1", "property": "point defect", "of": {"defect": "O vacancy", "site": ["O", "2i", 0.1721, 0.4267, 0.5736]}, "method": {"name": "DD-RSH-CAM supercell at one k-point, with the atoms held where r²SCAN left them after a search in PBEsol, and corrected for its size", "program": "VASP 6.6.1, with our DFT code for the band gap and the permittivities, and pydefect 0.10.1 for the correction", "known_error": "Seven anion vacancies' levels were 0.2 eV from measured ones on average."}, "notes": ["The remaining notes are on the crystal's structure and ground state.", "The gap in r²SCAN is typically 20 to 30% too narrow, by our tests.", "With spin–orbit coupling a gap in r²SCAN is usually too narrow, so it needn't be nearer the real one than the gap without."], "caution": "Some of these results are doubtful; see the notes after them.", "values": {"host_band_gap_eV": 7.43, "stable_charges": null, "transition_levels": [{"charges": "+2/+1", "above_valence_band_eV": 4.75, "below_conduction_band_eV": 2.68}, {"charges": "+1/0", "above_valence_band_eV": 5.06, "below_conduction_band_eV": 2.38}, {"charges": "0/-2", "above_valence_band_eV": null, "below_conduction_band_eV": null}]}, "structure": {"cell": {"a": 6.237, "b": 6.259, "c": 6.438, "alpha": 99.86, "beta": 98.75, "gamma": 99.48}, "sites": [["Lu", "2i", 0.3063, 0.1349, 0.6112], ["Lu", "2i", 0.3882, 0.6986, 0.8662], ["Hf", "1a", 0, 0, 0], ["Hf", "2i", 0.1509, 0.6039, 0.3291], ["O", "2i", 0.0284, 0.6771, 0.8864], ["O", "2i", 0.0822, 0.9185, 0.3075], ["O", "2i", 0.1721, 0.4267, 0.5736], ["O", "2i", 0.3157, 0.0699, 0.941], ["O", "2i", 0.4142, 0.5812, 0.1787], ["O", "2i", 0.4149, 0.8116, 0.5681]], "relaxed_in": "r²SCAN", "starting_structure": "a guess, made by putting other elements into another crystal's structure, and relaxing or resizing it with learned potentials"}, "ground_state": {"method": "r²SCAN", "program": "our DFT code", "energy_above_hull_meV_per_atom": 0, "magnetic_order": "none"}, "notes_on_the_results": {"notes": ["Charges from +2 to −4 were calculated, in a supercell of 76 atoms whose images lie 9.5 Å apart. There, at one mean-value k-point, away from Γ, VASP relaxed 20 defect structures with PBEsol, and then, with r²SCAN, the best at each charge that the defect held. A relaxation stops, often at its first step in the second functional, once it is predicted to gain under 4 meV more in the first or 8 meV in the second, and that gain is counted. One that runs out of steps may have up to 50 meV left. The size correction (after Kumagai and Oba) uses a static permittivity of 16.2 to 19.9 by axis. Of three sites it is on the one that is lowest at a charge of +2, by 0.26 and 0.45 eV in PBEsol. Its other charges were started only there, and on another site its levels may differ. Of the six sites that O has, only three were calculated.", "VASP then ran DD-RSH-CAM on seven of the defect's structures and on the perfect cell, with the atoms held. Those are the states that were stable in r²SCAN or might become so, and the hybrid hasn't tested any other charge. The valence-band top is the perfect cell's highest level, moved by r²SCAN's step from its k-point to the true top, and the gap of 7.4 eV is DD-RSH-CAM's by our DFT code. These values leave out spin–orbit coupling, which narrows the ground state's gap by 0.15 eV. DD-RSH-CAM's share of exact exchange falls from 100% at short range to 24% at long range, which is the inverse of the crystal's electronic permittivity, and is half way between at 0.3 Å. Where a band edge is made of d levels whose shell isn't full, DD-RSH-CAM's gap can be far too wide: by 1 to 3 eV in the monoxides from MnO to NiO (Liu et al., 2020, J. Phys.: Condens. Matter 32, 015502). In our tests it is 0.7 eV too wide in TiO₂, whose shell is empty, and in LiCoO₂, whose cobalt has no moment, it is 6.5 eV where HSE06 gives 4.2.", "The study in r²SCAN has these doubts. At a charge of −2, but for the move of the conduction-band bottom to HSE06's, electrons are bound hardly more deeply than in the perfect crystal, if at all, and may lie on the host. So that charge isn't counted. A charge more negative than −2 would be unusual for this defect, and isn't counted. Whether a charge more negative than 0 is stable isn't known, since that turns on an energy that this method can't give. The hybrid ran only on its structures, so a level beside a charge of −2 and −3 isn't settled here either.", "As the Fermi level rises through the gap, the defect's charge seems to go from +2 to +1, then 0, then −2, then −3, then −4. (+2/+1) lies 4.75 eV above the valence-band top and 2.68 eV below the conduction-band bottom. (+1/0) lies 5.06 eV above the valence-band top and 2.38 eV below the conduction-band bottom. (0/−2) isn't settled, and came out 6.36 eV above the valence-band top and 1.07 eV below the conduction-band bottom. It takes more than one electron at once, but there the charge −1 lies 0.04 eV higher, so near that a negative U isn't shown. (−2/−3) isn't settled, and came out 6.56 eV above the valence-band top and 0.88 eV below the conduction-band bottom. (−3/−4) isn't settled, and came out 6.77 eV above the valence-band top and 0.67 eV below the conduction-band bottom.", "Counting from the valence-band top, the study from r²SCAN's energies, in HSE06's gap of 6.2 eV, has (+2/+1) at 3.80 eV; (+1/0) at 4.14 eV; (0/−2) at 5.30 eV; (−2/−3) at 5.53 eV; (−3/−4) at 5.74 eV. That puts (+2/+1) 2.40 eV, (+1/0) 2.06 eV, (0/−2) 0.90 eV, (−2/−3) 0.67 eV and (−3/−4) 0.46 eV below HSE06's conduction-band bottom. Not all of that study's levels are settled.", "At a charge of +2, its 2 nearest Hf (at first 2.08 to 2.19 Å away) move by 0.1 to 0.5 Å outwards, and its 2 nearest Lu (at first 2.17 to 2.37 Å away) move about 0.1 Å outwards. At a charge of +1, with one unpaired electron and 64% of the atoms' spin on two Hf and two Lu, its 2 nearest Hf (at first 2.08 to 2.19 Å away) move by up to 0.4 Å outwards, and its 2 nearest Lu (at first 2.17 to 2.37 Å away) move by under 0.05 Å on average. At a charge of 0, its 2 nearest Hf (at first 2.08 to 2.19 Å away) move by under 0.05 Å on average, and its 2 nearest Lu (at first 2.17 to 2.37 Å away) move by under 0.05 Å on average. At a charge of −2, its 2 nearest Hf (at first 2.08 to 2.19 Å away) move about 0.1 Å inwards, and its 2 nearest Lu (at first 2.17 to 2.37 Å away) move about 0.1 Å inwards. At a charge of −3, with one unpaired electron and 42% of the atoms' spin on one Hf, its 2 nearest Hf (at first 2.08 to 2.19 Å away) move by up to 0.3 Å inwards, and its 2 nearest Lu (at first 2.17 to 2.37 Å away) move about 0.1 Å inwards.", "At a charge of −3, DD-RSH-CAM leaves a force of 0.8 eV/Å, net of any in the perfect cell, on an atom, so that state might gain up to some tenths of an eV by relaxing.", "At a charge of −3 or −4 the defect has more electrons than its kind usually holds. The extra electrons may be trapped on the host's atoms beside it, and no run shows whether they would be lower if trapped far away."]}, "run_times": {"this_property": ["Our DFT code, r²SCAN DFPT permittivity and Born charges with their ground state (19 atoms, 48 k-points, further k-points of its own for the field's response): 25 s on 16 vCPUs (AMD EPYC).", "Our DFT code, RPA@r²SCAN dielectric matrix at one q-point with its ground state (19 atoms, 2 k-points, 1,001 empty bands, 150 eV screening cutoff): 25 s on 16 vCPUs (AMD EPYC).", "Our DFT code, DD-RSH-CAM single point (19 atoms, 3×3×3 k-mesh): 2.4 min on 16 vCPUs (AMD EPYC).", "Our DFT code, DD-RSH-CAM's screened stand-in single point with band energies (19 atoms, 3×3×3 k-mesh, bands at 6 k-points): 4.2 min on 16 vCPUs (AMD EPYC).", "Our DFT code, r²SCAN single point (19 atoms, 48 k-points): 23 s on 4 vCPUs (AMD EPYC).", "Our DFT code, HSE06 single point with band energies (19 atoms, 3×3×3 k-mesh, bands at 6 k-points): 2.7 min on 16 vCPUs (AMD EPYC).", "Our DFT code, r²SCAN single point with band energies (19 atoms, 100 k-points, bands at 4 k-points): 15 s on 16 vCPUs (AMD EPYC).", "Our DFT code, r²SCAN DFPT Γ-point phonons, permittivity and Born charges with their ground state (19 atoms, 48 k-points, further k-points of its own for the field's response): 81 s on 16 vCPUs (AMD EPYC).", "pydefect, finite-size charge corrections, 30 runs: 2 to 4 s each on 4 vCPUs (AMD EPYC), summing to 75 s.", "Its runs, timed or not, include those on the perfect crystal, and the semilocal search for the defect's structures."]}}